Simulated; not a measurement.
{"material": "amorphous Ta₀.₇Zr₀.₃O₂.₃₅ on Ge", "family": "amorphous insulators on silicon, germanium and other cubic channels", "design": {"channel": "Ge", "host": "Ta", "guest": "Zr", "share": 0.3, "nitrogen": 0}, "what": "one cell of amorphous Ta₀.₇Zr₀.₃O₂.₃₅", "formula": "Ta20Zr9O68", "method": "Quenched from the melt with the learned potential PET-MAD, which also gave the vibrations, and relaxed with its cell in r²SCAN (our DFT code). The gap with vibrations is from one snapshot, so its difference from the gap at rest is noisy. A gap is at Γ. It passes over one filled level for every 20 anions, and up to as many empty ones that are spread over fewer than ten atoms. The optical permittivity is from r²SCAN in VASP.", "check_against_measurements": {"summary": "This method failed its check, against internal photoemission from one group on 12 channels and photoemission from seven groups on silicon. Between channels, a change in the insulator's conduction edge over the channel's valence edge was 0.68 eV off (root mean square), where 0.5 was allowed and predicting no change gives 0.70. A change of insulator was 0.69 eV off for electrons, against 0.64, and 0.87 for holes, against 0.92. Without silica, both were about twice as far off as predicting no change. Against internal photoemission, the conduction edges of insulators other than silica lay 0.5 eV too low on silicon, on average, and 0.5 eV too high on germanium. Barriers for holes were 0.7 eV too high on average, and Al₂O₃'s and HfO₂'s on silicon 0.9 to 2.3 eV too high. Nine of the alloy channels weren't compared, SiGe among them. The channel's gap, which the barrier for electrons subtracts, is unchecked, as are the density, the permittivity and the bonds.", "properties": {}}, "caveats": ["By our own rule, a cell is partly crystallised if its cations' strongest Bragg peak is over half a perfect crystal's. Glassy ones have 0.15 to 0.4 of it, and some lie between.", "The hybrid's gaps of these glasses can miss those of real films by about 2 eV either way. Silica's is 9.9 eV against a measured 8.9 (Afanas'ev and Stesmans, 2000)."], "quench_ps": 13.8, "partly_crystallised": false, "density_g_cm3": 6.745, "optical_permittivity_zz": 4.16, "gap_ev": {"r2scan": 3.953, "hse06": 4.989, "dielectric_dependent_pbe0": 5.67, "dielectric_dependent_pbe0_with_vibrations": 5.698}, "cations": {"Ta": {"anions_around": 5.6, "median_bond_angstrom": 1.963}, "Zr": {"anions_around": 6.444, "median_bond_angstrom": 2.13}}, "largest_force_left_ev_angstrom": 0.054, "structure_from_learned_potential": {"lattice_angstrom": [[11.089, 0.0, 0.0], [0.0, 11.089, 0.0], [0.0, 0.0, 11.089]], "sites_fractional": [["Ta", 0.2779, 0.4399, 0.9906], ["O", 0.8059, 0.0621, 0.835], ["Ta", 0.3484, 0.5737, 0.4536], ["O", 0.1936, 0.5787, 0.0667], ["O", 0.0741, 0.3284, 0.5409], ["O", 0.5572, 0.9595, 0.1029], ["Ta", 0.5125, 0.0861, 0.2071], ["Ta", 0.6413, 0.6383, 0.13], ["Ta", 0.2055, 0.8888, 0.9539], ["Ta", 0.7811, 0.6433, 0.8898], ["Ta", 0.7197, 0.7452, 0.3981], ["Zr", 0.8917, 0.3085, 0.5158], ["Zr", 0.8024, 0.4424, 0.2747], ["O", 0.9373, 0.0183, 0.291], ["O", 0.5189, 0.9392, 0.5735], ["O", 0.403, 0.3969, 0.099], ["O", 0.9364, 0.6424, 0.9801], ["O", 0.6443, 0.7018, 0.5369], ["Ta", 0.1235, 0.8148, 0.6522], ["O", 0.7458, 0.3606, 0.6386], ["O", 0.5925, 0.8998, 0.8535], ["O", 0.277, 0.878, 0.6217], ["O", 0.5263, 0.4253, 0.685], ["O", 0.6251, 0.4786, 0.2157], ["O", 0.9126, 0.2287, 0.6962], ["O", 0.0298, 0.6761, 0.2717], ["Ta", 0.1967, 0.2228, 0.5014], ["O", 0.9582, 0.4717, 0.1483], ["O", 0.9267, 0.2737, 0.9261], ["Zr", 0.8817, 0.0502, 0.6544], ["O", 0.1794, 0.5648, 0.4324], ["O", 0.3229, 0.8314, 0.0627], ["O", 0.6788, 0.3028, 0.9005], ["O", 0.0594, 0.6621, 0.6159], ["O", 0.7119, 0.9109, 0.3904], ["Ta", 0.0493, 0.6574, 0.1042], ["O", 0.6254, 0.6224, 0.7954], ["O", 0.5556, 0.1751, 0.0519], ["O", 0.7998, 0.7649, 0.7792], ["O", 0.6835, 0.5187, 0.0051], ["Zr", 0.9289, 0.0917, 0.9654], ["O", 0.3044, 0.3307, 0.4249], ["O", 0.16, 0.1794, 0.3329], ["O", 0.3385, 0.5508, 0.6233], ["Ta", 0.8379, 0.1428, 0.2339], ["O", 0.4857, 0.6623, 0.0734], ["O", 0.683, 0.114, 0.3001], ["Ta", 0.8073, 0.335, 0.8031], ["O", 0.3283, 0.8712, 0.3084], ["O", 0.3652, 0.5401, 0.8842], ["O", 0.5211, 0.1315, 0.8089], ["O", 0.7223, 0.3849, 0.4262], ["O", 0.4952, 0.0169, 0.374], ["O", 0.3041, 0.0164, 0.88], ["O", 0.4535, 0.7393, 0.7163], ["O", 0.9016, 0.2743, 0.3317], ["O", 0.323, 0.2901, 0.8981], ["Ta", 0.3748, 0.9094, 0.4776], ["O", 0.082, 0.0101, 0.9483], ["O", 0.5702, 0.7463, 0.2694], ["O", 0.1767, 0.7883, 0.8243], ["O", 0.2855, 0.1915, 0.6556], ["Ta", 0.6425, 0.0435, 0.482], ["O", 0.774, 0.6353, 0.2643], ["Zr", 0.6334, 0.0411, 0.9432], ["Zr", 0.5986, 0.3515, 0.0795], ["O", 0.1848, 0.3386, 0.1307], ["O", 0.7286, 0.7421, 0.0264], ["Ta", 0.021, 0.6367, 0.4436], ["O", 0.5025, 0.2612, 0.2519], ["O", 0.3455, 0.6189, 0.2714], ["Ta", 0.3593, 0.1566, 0.8047], ["O", 0.7947, 0.1394, 0.5089], ["Ta", 0.4035, 0.7562, 0.201], ["O", 0.0076, 0.9262, 0.6962], ["Ta", 0.5903, 0.3655, 0.5388], ["O", 0.1144, 0.4056, 0.9286], ["O", 0.5596, 0.2008, 0.5277], ["Ta", 0.0267, 0.3454, 0.0612], ["O", 0.267, 0.0441, 0.4681], ["O", 0.345, 0.1045, 0.1879], ["O", 0.7907, 0.0597, 0.0771], ["O", 0.9888, 0.1865, 0.1213], ["O", 0.764, 0.3023, 0.1533], ["O", 0.8769, 0.7379, 0.4577], ["Zr", 0.626, 0.8082, 0.7056], ["O", 0.85, 0.4932, 0.818], ["O", 0.0994, 0.8376, 0.4693], ["O", 0.3953, 0.7321, 0.4755], ["Zr", 0.0938, 0.0012, 0.3833], ["Zr", 0.3186, 0.2737, 0.2467], ["Ta", 0.4581, 0.5771, 0.7479], ["O", 0.0912, 0.8153, 0.0718], ["O", 0.035, 0.0938, 0.5213], ["O", 0.4923, 0.4731, 0.4474], ["O", 0.7276, 0.9586, 0.6208], ["O", 0.9275, 0.495, 0.4311]]}, "structure_after_r2scan": {"lattice_angstrom": [[11.175, -0.052, 0.006], [-0.052, 10.879, 0.05], [0.006, 0.05, 11.194]], "sites_fractional": [["Ta", 0.2766, 0.444, 0.9898], ["O", 0.8146, 0.0818, 0.8258], ["Ta", 0.3517, 0.5733, 0.4449], ["O", 0.1913, 0.5834, 0.0655], ["O", 0.0776, 0.3341, 0.5315], ["O", 0.5157, 0.9171, 0.1588], ["Ta", 0.5084, 0.0785, 0.216], ["Ta", 0.6349, 0.6327, 0.1386], ["Ta", 0.2014, 0.889, 0.947], ["Ta", 0.7733, 0.6414, 0.8962], ["Ta", 0.7146, 0.737, 0.4024], ["Zr", 0.8957, 0.3128, 0.5094], ["Zr", 0.8059, 0.4394, 0.2716], ["O", 0.9391, 0.0136, 0.2904], ["O", 0.5195, 0.9409, 0.5785], ["O", 0.4045, 0.3932, 0.0929], ["O", 0.929, 0.638, 0.9851], ["O", 0.6496, 0.6979, 0.5475], ["Ta", 0.1187, 0.8078, 0.6532], ["O", 0.7523, 0.3605, 0.6393], ["O", 0.6028, 0.9171, 0.8552], ["O", 0.272, 0.8713, 0.6219], ["O", 0.5326, 0.4286, 0.687], ["O", 0.6258, 0.4676, 0.2176], ["O", 0.9246, 0.2351, 0.6886], ["O", 0.0339, 0.6821, 0.2679], ["Ta", 0.1993, 0.2293, 0.4962], ["O", 0.9621, 0.4692, 0.1491], ["O", 0.9315, 0.272, 0.9257], ["Zr", 0.8889, 0.054, 0.6471], ["O", 0.1821, 0.5722, 0.4345], ["O", 0.3089, 0.8325, 0.0654], ["O", 0.6839, 0.2839, 0.898], ["O", 0.0506, 0.6552, 0.6145], ["O", 0.7064, 0.906, 0.3991], ["Ta", 0.0458, 0.66, 0.1023], ["O", 0.6219, 0.6259, 0.8017], ["O", 0.566, 0.1482, 0.0586], ["O", 0.7989, 0.7675, 0.7888], ["O", 0.6721, 0.5096, 0.0083], ["Zr", 0.9328, 0.0861, 0.9662], ["O", 0.3059, 0.3427, 0.4178], ["O", 0.1662, 0.181, 0.3301], ["O", 0.342, 0.5505, 0.6211], ["Ta", 0.8363, 0.135, 0.2305], ["O", 0.4813, 0.6649, 0.0821], ["O", 0.6831, 0.1076, 0.2988], ["Ta", 0.8142, 0.3271, 0.8004], ["O", 0.3202, 0.8727, 0.318], ["O", 0.3611, 0.5432, 0.8807], ["O", 0.5139, 0.1486, 0.7924], ["O", 0.7281, 0.3901, 0.4272], ["O", 0.4916, 0.0252, 0.3847], ["O", 0.3087, 0.0111, 0.8707], ["O", 0.4553, 0.7463, 0.72], ["O", 0.9003, 0.2695, 0.3274], ["O", 0.3164, 0.2881, 0.8998], ["Ta", 0.3738, 0.9092, 0.4841], ["O", 0.0896, 0.02, 0.9329], ["O", 0.5744, 0.7278, 0.2823], ["O", 0.1704, 0.7824, 0.823], ["O", 0.2796, 0.2016, 0.6528], ["Ta", 0.6433, 0.0442, 0.4865], ["O", 0.7758, 0.6295, 0.2627], ["Zr", 0.6418, 0.0782, 0.9072], ["Zr", 0.5992, 0.3432, 0.0834], ["O", 0.1862, 0.3389, 0.129], ["O", 0.7217, 0.7368, 0.0321], ["Ta", 0.0235, 0.6411, 0.4395], ["O", 0.5038, 0.261, 0.249], ["O", 0.3545, 0.6266, 0.2783], ["Ta", 0.3512, 0.1612, 0.7988], ["O", 0.7969, 0.1414, 0.5067], ["Ta", 0.4065, 0.7773, 0.1971], ["O", 0.0063, 0.9239, 0.6942], ["Ta", 0.5978, 0.3713, 0.542], ["O", 0.1161, 0.4073, 0.9283], ["O", 0.5648, 0.2046, 0.5297], ["Ta", 0.0293, 0.3436, 0.0604], ["O", 0.2633, 0.0466, 0.4746], ["O", 0.3451, 0.1058, 0.1887], ["O", 0.7935, 0.0539, 0.0738], ["O", 0.991, 0.1801, 0.1183], ["O", 0.7662, 0.2965, 0.1492], ["O", 0.875, 0.7338, 0.4517], ["Zr", 0.6278, 0.8107, 0.7113], ["O", 0.8438, 0.4886, 0.8254], ["O", 0.0947, 0.8342, 0.4703], ["O", 0.4015, 0.7337, 0.4803], ["Zr", 0.097, 0.0002, 0.3811], ["Zr", 0.3217, 0.2791, 0.2428], ["Ta", 0.454, 0.5789, 0.7441], ["O", 0.0784, 0.8226, 0.06], ["O", 0.0342, 0.0964, 0.5147], ["O", 0.4991, 0.4756, 0.4499], ["O", 0.7283, 0.9652, 0.6272], ["O", 0.9337, 0.4932, 0.4222]]}, "run_times": ["r²SCAN and HSE06 on the channel's crystal in our DFT code (8 atoms): 44 s on 16 vCPUs (Intel Xeon).", "melt, quench and vibrations of the glass with PET-MAD, 6 runs (97 atoms): 1,960 to 2,048 s each on 4 vCPUs (AMD EPYC).", "r²SCAN relaxation of the glass in our DFT code, 6 runs (97 atoms): 258 to 1,275 s each on 16 vCPUs (AMD EPYC, Intel Xeon).", "levels of the glass in our DFT code, once with HSE06 and twice with dielectric-dependent PBE0, 6 runs (97 atoms): 197 to 772 s each on 16 vCPUs (AMD EPYC, Intel Xeon).", "melt and quench of the insulator on the channel with PET-MAD, 10 runs (228 atoms): 1,030 to 2,503 s each on 16 vCPUs (AMD EPYC).", "r²SCAN relaxation of the stack in our DFT code, 10 runs (228 atoms): 184 to 448 s each on 16 vCPUs (AMD EPYC, Intel Xeon)."]}